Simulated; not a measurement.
{"formula": "AgCuPO4", "space_group": "P2_1/c", "property": "lattice thermal conductivity", "of": {"temperature_K": 600}, "method": {"name": "the phonons' Boltzmann equation with three-phonon, four-phonon and isotope scattering but none by spins, and wave-like tunnelling between branches, on forces from r²SCAN", "program": "The DFT code, phono3py 4.13 and FourPhonon 1.3, with our own scripts for the force constants", "known_error": "In our tests near 300 K, some in PBEsol, crystals that were too anharmonic for this method or had imaginary modes came out at 0.3 to 4 times the measured value."}, "notes": ["The forces are those of the antiferromagnetic state that was calculated, at 0 K. Heat that the spins carry is left out, and so is their scattering of phonons. That scattering would lower the lattice's part, above all where the spins are disordered. In our test at 300 K, MnF₂, MnO and MnTe, and NiO and Fe₂O₃ with a U, came out at 0.7 to 1.4 times their measured conductivities, but Cr₂O₃ at 3.4 times.", "Wavevectors q are in the reciprocal axes of the conventional cell.", "The remaining notes are on the crystal's structure and ground state.", "r²SCAN binds monovalent Cu in oxides too weakly against divalent Cu and the metal, by about 0.1 eV for each Cu atom in our test against measurement. So it makes Cu₂O unstable against CuO and Cu, though the real one is stable.", "r²SCAN can choose the wrong magnetic order, or give one to a crystal that really has none."], "caution": "Some of these results are doubtful; see the notes after them.", "values": {"conductivity_W_per_m_K": null}, "structure": {"cell": {"a": 7.865, "b": 5.594, "c": 7.535, "beta": 98.68}, "sites": [["Ag", "4e", 0.0688, 0.1195, 0.3071], ["Cu", "4e", 0.4076, 0.1203, 0.6384], ["P", "4e", 0.2754, 0.6172, 0.4912], ["O", "4e", 0.1053, 0.7473, 0.4892], ["O", "4e", 0.2723, 0.0143, 0.8123], ["O", "4e", 0.3109, 0.0592, 0.1519], ["O", "4e", 0.4274, 0.6965, 0.0192]], "relaxed_in": "r²SCAN", "starting_structure": "a measured one from the Crystallography Open Database"}, "ground_state": {"method": "r²SCAN", "program": "dft", "energy_above_hull_meV_per_atom": 3, "magnetic_order": "antiferromagnetic"}, "notes_on_the_results": {"notes": ["The conductivity isn't settled, since at 600 K the calculated widths of its phonons are on average 11.5% of their frequencies, and we trust this perturbation theory only up to 8%. The fitted force constants give no imaginary phonon.", "The solution itself came to 0.95 W/(m K), as a mean over directions. That and the figures below may be far off, and count as no values. In our tests, crystals that were too anharmonic mostly came out at 0.4 to 0.9 times their measured conductivities, but CuI at 4 times. The force constants were fitted to the forces in 70 randomly displaced supercells, with Born charges found by perturbation theory with PBEsol+U, on the crystal as relaxed in that, with a U of 7 eV on Cu.", "By direction, the solution came to 0.87 W/(m K) along a, 1.10 along b and 0.98 along c, and its principal values are 0.55, 1.10 and 1.20. The lowest lies 36° from the normal to b and c.", "The heat capacity is 3.16 MJ/(m³ K). In displacements as large as classical thermal motion's, the cubic forces are 22% of the harmonic ones. The strongest bonds set that figure, which says little of a loosely held atom. Over all the modes, most of which carry little heat, the phonons' widths are on average 11.5% of their frequencies. Four-phonon collisions make 29% of the scattering of those that carry the heat.", "Half of the heat is carried by phonons below 44 cm⁻¹, and nine tenths below 270, in a spectrum that reaches 1088 and whose widest gap runs from 630 to 883. Half is carried by free paths of over 1.7 nm, in modes that hold 1.0% of the heat capacity. Half is carried by phonons that are faster than 1.8 km/s, and half by those that live longer than 1.1 ps. These medians follow whichever modes still carry the heat, so more scattering can raise them. Those figures are of the mean over directions. In the worst one, half of the heat is carried by modes that hold 0.34% of the heat capacity, and the carriers' velocities have a median component that way of 1.1 km/s, and their lifetimes a median of 1.5 ps. In the best, those are 0.62%, 1.3 km/s and 1.1 ps.", "By frequency, in steps of 100 cm⁻¹ from zero, the shares of the heat are 65, 19, 8, 1, 1 and 1%, with 4% above 600. By branch, counted from the lowest at each wavevector, the first 6 carry 21, 24, 8, 2, 1 and 1%, and the other 78 together 43%.", "These are the 8 modes with the largest shares of the heat on this mesh of 225 wavevectors, each with its number of equivalent wavevectors, its frequency, speed and lifetime, and their joint share: branch 2 at q = (0, 1/9, 0), ×2, 19 cm⁻¹, 2.8 km/s, 15 ps, 5.8%; branch 2 at q = (0, 0, 1/5), ×2, 24 cm⁻¹, 2.6 km/s, 5.3 ps, 2.7%; branch 2 at q = (1/5, 1/9, 0), ×4, 28 cm⁻¹, 2.5 km/s, 3.6 ps, 2.5%; branch 2 at q = (0, 1/9, 1/5), ×4, 29 cm⁻¹, 2.6 km/s, 3.0 ps, 2.3%; branch 1 at q = (1/5, 0, −1/5), ×2, 23 cm⁻¹, 1.8 km/s, 9.7 ps, 2.2%; branch 3 at q = (1/5, 0, 0), ×2, 37 cm⁻¹, 3.5 km/s, 2.3 ps, 2.1%; branch 3 at q = (0, 1/9, 0), ×2, 37 cm⁻¹, 4.1 km/s, 2.2 ps, 2.0%; branch 3 at q = (0, 0, 1/5), ×2, 41 cm⁻¹, 4.3 km/s, 1.3 ps, 1.9%. The modes nearest Γ also stand for the longer waves that the mesh misses, so their shares, and those of the lowest frequencies, depend on the mesh. The four-phonon rates are sampled at random, so the lifetime and share of a mode that is scattered mostly that way can be far off.", "It would be 16% higher without four-phonon scattering, the same with one isotope of each element, and the same by relaxation times, which treat every collision as resisting the flow. Tunnelling between modes gives 68% of it, or 0.65 W/(m K), which is left out of the shares of the heat above. Our own correction for the longest sound waves, which phono3py's mesh samples poorly, gives 4% of the conductivity. In grains of 100 nm, whose walls scatter every phonon, it is 0.93 W/(m K), or 98% as much. That includes 0.65 W/(m K) of tunnelling, which was calculated again with the walls' scattering added to the modes' widths. Of the heat in those grains, tunnelling aside, half is carried below 50 cm⁻¹ and nine tenths below 277, and the lowest three branches carry 50%. With tunnelling, the conductivity within such a grain is 0.86 W/(m K) along a, 1.08 along b and 0.96 along c. Tunnelling isn't calculated again for the mean values without four-phonon scattering and with one isotope of each element, but is held at 0.65 W/(m K).", "By the fitted force constants, the lowest optical mode at Γ is 46 cm⁻¹, moving the atoms mostly along b, with 93% of its kinetic energy on Ag; and the lowest mode of the waves that double the cell, at q = (1/2, 0, 0), is 40 cm⁻¹, with 35% of its kinetic energy on Ag, 32% on Cu, 22% on O and 10% on P. A mode can be low because its atoms are heavy, so these shares needn't show which atom is held most loosely.", "At 600 K its phonons are strongly damped. Heat then also shifts their frequencies, which is left out, and can change the value by a third or more.", "A separate calculation of its harmonic spectrum, by frozen waves, found no imaginary mode at its own wavevectors.", "The remaining notes are on the crystal's structure and ground state.", "Without a U, the gap in r²SCAN of a compound with moments on an open d shell can be several times too narrow."]}, "run_times": {"this_property": ["Drawing of randomly displaced supercells: 3 s on 4 vCPUs (AMD EPYC).", "r²SCAN single point, 74 runs (spin-polarised): from 26 s (84 atoms, 6 k-points) to 2.4 min (140 atoms, 12 k-points) on 16 vCPUs (AMD EPYC), summing to 74 min.", "PBEsol+U single point, 2 runs (28 atoms, 32 k-points, spin-polarised): 44 to 46 s each on 4 vCPUs (AMD EPYC).", "PBEsol+U single point, 2 runs (28 atoms, spin-polarised): 50 s (128 k-points) and 50 s (120 k-points) on 16 vCPUs (AMD EPYC).", "PBEsol+U search for the lowest filling of the orbitals (28 atoms, 12 k-points, spin-polarised, light settings): 41 s on 4 vCPUs (AMD EPYC).", "PBEsol+U relaxation (28 atoms, 54 k-points, spin-polarised, 9 steps): 64 s on 16 vCPUs (AMD EPYC).", "PBEsol+U single point with band energies, 3 runs (28 atoms, 120 k-points, spin-polarised): from 40 s (bands at 9 k-points) to 1.9 min (bands at 128 k-points) on 16 vCPUs (AMD EPYC), summing to 3.4 min.", "PBEsol+U DFPT permittivity and Born charges with their ground state (28 atoms, 120 k-points, further k-points of its own for the field's response, spin-polarised): 4.5 min on 16 vCPUs (AMD EPYC).", "phono3py and FourPhonon, phonon Boltzmann transport with three-phonon scattering and randomly sampled four-phonon processes, after a fit of force constants to given forces (28 atoms, 225 three-phonon q-points): 13 min on 16 vCPUs (AMD EPYC).", "Together these used 26 vCPU-hours."]}}